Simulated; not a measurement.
{"formula": "Ti(H2PO4)(PO4)", "space_group": "P2_1/c", "property": "effective masses", "method": {"name": "r²SCAN+rVV10 without spin–orbit coupling or phonons, as the bare bands' conductivity masses, averaged over each edge's carriers at 300 K", "program": "The DFT code and BoltzTraP2 26.3.1"}, "notes": ["The layers lie in the ab plane.", "A carrier's mass is the harmonic mean over directions.", "The distance to the next band is the least at one k-point, among the states within 0.1 eV of the edge.", "Values are capped at 50 mₑ. A heavier mass is only rough, and the interpolation's noise can make it far too light.", "Coordinates of k are in the reciprocal axes of the conventional cell.", "The remaining notes are on the crystal's structure and ground state.", "In a wide-gap oxide of Ti, V, Nb, Ta, Mo or W, the gap in r²SCAN+rVV10 is typically 0 to 15% below the measured edge of absorption, by our tests."], "caution": "Some of these results are doubtful; see the notes after them.", "values": {"electron_mass_mₑ": 8.4, "electron_masses_by_direction_mₑ": {"along a": 3.2, "along b": 23, "along c": "over 50"}, "electron_mass_within_layers_mₑ": 5.7, "electron_density_of_states_mass_mₑ": 15, "effective_density_of_conduction_states_at_300_K_per_cm3": 1.4e+21, "conduction_bottom_at": "near k = (0, 0.22, 0)", "distance_to_the_next_conduction_band_eV": 0.0, "hole_mass_mₑ": 4.7, "hole_masses_by_direction_mₑ": {"along b": 1.6, "at 26° from the normal to the bc plane": "over 50", "at 11° from [101]": "over 50"}, "hole_mass_within_layers_mₑ": 3.2, "hole_density_of_states_mass_mₑ": 7.9, "effective_density_of_valence_states_at_300_K_per_cm3": 5.5e+20, "valence_top_at": "zone-boundary point k = (0.5, 0, 0)", "distance_to_the_next_valence_band_eV": 0.0}, "structure": {"cell": {"a": 5.148, "b": 6.302, "c": 18.375, "beta": 89.25}, "sites": [["Ti", "4e", 0.2386, 0.2245, 0.1679], ["H", "4e", 0.1649, 0.6928, 0.0571], ["H", "4e", 0.379, 0.1458, 0.4417], ["P", "4e", 0.2362, 0.6782, 0.9394], ["P", "4e", 0.2761, 0.7728, 0.7147], ["O", "4e", 0.0292, 0.2637, 0.5772], ["O", "4e", 0.0713, 0.7718, 0.7758], ["O", "4e", 0.2196, 0.0698, 0.4289], ["O", "4e", 0.2416, 0.5784, 0.6658], ["O", "4e", 0.2457, 0.5337, 0.1655], ["O", "4e", 0.304, 0.7216, 0.0218], ["O", "4e", 0.4527, 0.2714, 0.7519], ["O", "4e", 0.4582, 0.7256, 0.3973]], "relaxed_in": "r²SCAN+rVV10", "starting_structure": "a calculated one from the Materials Project"}, "ground_state": {"method": "r²SCAN+rVV10", "program": "dft", "energy_above_hull_meV_per_atom": 9, "magnetic_order": "none"}, "notes_on_the_results": {"notes": ["Electrons, whose edge lies at a point near k = (0, 0.22, 0): 3.23 mₑ along a, 22.9 along b and 260 along c, with a harmonic mean of 8.41. Within the layers the mass runs from 3.23 mₑ along a to 22.9 along b, with a harmonic mean of 5.67. Their density-of-states mass, with all bands and valleys, is 14.7 mₑ. At the edge's own wavevector, the next band lies 0.02 eV higher. Among the states within 0.1 eV of the edge, that vertical distance falls to zero.", "Holes, whose edge lies at the zone-boundary point k = (0.5, 0, 0): 1.64 mₑ along b, 55 at 26° from the normal to the bc plane and 110 at 11° from [101], with a harmonic mean of 4.71. Within the layers the mass runs from 1.64 mₑ along b to 61 along a, with a harmonic mean of 3.20, or 3.18 with the heavier counted as 50. Their density-of-states mass, with all bands and valleys, is 7.87 mₑ. At the edge's own wavevector, the next band lies 0.02 eV lower. Among the states within 0.1 eV of the edge, that vertical distance falls to zero."], "on_the_method": {"known_error": "We have no test on bands as narrow as its electrons' and holes', whose masses depend strongly on the functional, and whose real carriers often hop as small polarons."}}, "run_times": {"this_property": ["r²SCAN+rVV10 single point with band energies, 7 runs (52 atoms, 16 k-points): from 9 s (bands at 1 k-point) to 69 s (bands at 320 k-points) on 16 vCPUs (AMD EPYC), summing to 4.5 min.", "BoltzTraP2, band interpolation and Boltzmann transport (52 atoms, 20 bands, 491 irreducible k-points): 19 s on 4 vCPUs (AMD EPYC).", "Together these used 73 vCPU-minutes."]}}